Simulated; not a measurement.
{"what": "The passage of one N₂ molecule from the gas through monolayer InSe with no defect.", "series": ["Gases through monolayer InSe with no defect (the gas changes)", "N₂ through openings in monolayer InSe (the opening changes)", "N₂ through sheets with no defect (the sheet changes)"], "method": "Plane-wave PAW DFT in VASP 6.6.1, with Gaussian smearing of 0.01 eV, and a correction of the energy for the cell's dipole. Structures, and every value that names no other method, are from r²SCAN+rVV10 on Γ alone, at its own lattice constant. Structures, paths and vibrations are on quicker settings (450 eV, coarser grids and softer datasets), and the values under energies are single points at 500 eV. At each minimum and top the next lower total moment was tried too. So was the next higher, if the free guest and the empty sheet have that much, if moments were opposed, or if the gap for turning a spin was under 1.2 eV. Where a low-lying state had two or more unpaired electrons on separate atoms, one start with those opposed was tried as well. The values of HSE06+D3(BJ), rev-vdW-DF2, RPBE+D3(0) are single points at those structures, from r²SCAN+rVV10's lowest spin state and any of another total within 0.4 eV, and not their own minima or saddles. D3 is added by the library dftd3, with no three-body term. Each value under energies includes the change that r²SCAN+rVV10 gave on a shifted 2×2 k-mesh. The periodic cell is neutral, with one guest, and the sheet free-standing, with no substrate or field. Spin is collinear, with no spin–orbit coupling. Energies are static, with no zero-point or thermal terms, except where they say so.", "search": "The learned potential PET-MAD-S 1.6 proposed the structures. It relaxed the gas from 36 random places and turns within the sheet, each at a fixed height and within 2.5 Å of the cell's middle, and from ten above it. From 6 of the lowest of those in which the gas and the sheet stayed whole, it pulled the gas out to both sides, which gave 6 whole ways through. r²SCAN+rVV10 followed the lowest from end to end, by our own optimiser: each image was relaxed across the path, with a spring to its proposed place, and the saddles of any highest humps were then converged with no spring. A saddle's order was tested only in the gas's own vibrations. Minima were relaxed in r²SCAN+rVV10 with every atom free and the cell fixed. No way was tried on which the gas comes out in pieces or changes atoms with the sheet, and reactions weren't searched for, so a lower route or minimum may exist.", "lab_check": "This kind missed four of its five marks against measurements, in r²SCAN+rVV10, one of them only for want of two rates. The barriers out of bilayer silica's cage for Ar, Kr and Xe are 1% under, 11% over and 22% over those that we infer from release temperatures on Ru (Zhong et al., Adv. Funct. Mater. 29, 1806583), so their rise from Ar to Xe is 57% too steep. Ten wells on graphene are 19% deeper in all than values scaled from graphite's, and neon's twice as deep. Three wells' heights are within 4%. Of twelve measured limits on rates through perfect sheets, ten are met, and for two we have no rate. We found no measured barrier for a known vacancy, boundary or hole, so those are unchecked.", "known_errors": "The search can miss a lower path or minimum. Eight random cases were searched again, harder and from another seed: seven gave the same within 2 meV, and one a top 16% higher. In cells 1.8 times as large, three cases on graphene and h-BN had tops and wells within 7%. The other functionals are at the main one's lattice constant, so part of their spread is strain. In graphene and h-BN, RPBE gains about 0.8 eV for each Å by which the sheet's bonds lengthen in all, which can be most of a low barrier, and rev-vdW-DF2 a third of that. On the chalcogenides that turns the relaxations' noise into up to 0.01 eV, or all of helium's well. ", "definitions": "Energies count from the free, relaxed gas and the empty sheet, unless they say otherwise. The path runs from above the sheet to below it. A height is that of the gas's centre of mass over the sheet's middle plane, as that lies about the opening. A well is a minimum in which the gas is whole, and none of its atoms lies within 1.2 times their covalent radii's sum of one of the sheet's. A minimum that fails that test counts as bonded, but for a noble gas's. The energy that is simply called the well's is that of the lowest before the path's first hump, or where the faces are alike, of any deeper one after its last, whose mirror image would come first. One within the opening is any between the first and last humps, and can lie outside the sheet. The contacts are the shortest, and the tightest for the atoms' covalent radii, and needn't be whole shells. An element's widening is the mean move, away from the gas and within the sheet's plane, of its atom that is nearest to the gas and any up to 0.3 Å further. A tilt is the angle of the molecule's axis from the upward normal.", "empty_sheet": {"cell": "In32Se32", "lattice_constant_A": 4.01, "faces_are_alike": true, "widest_straight_channel_radius_to_the_nuclei_A": 2.31, "cell_moment_muB": 0, "gap_between_the_cells_levels_at_Γ_eV": {"r²SCAN+rVV10": 2.15, "HSE06+D3(BJ)": 2.51}}, "free_gas": {"bonds_A": ["N–N 1.098"], "moment_muB": 0}, "energies": {"top_over_the_free_gas_eV": {"r²SCAN+rVV10": 3.47, "HSE06+D3(BJ)": 3.55, "rev-vdW-DF2": 3.24, "RPBE+D3(0)": 3.5}, "well_over_the_free_gas_eV": {"r²SCAN+rVV10": -0.079, "HSE06+D3(BJ)": -0.123, "rev-vdW-DF2": -0.078, "RPBE+D3(0)": -0.093}, "well_within_the_opening_over_the_free_gas_eV": {"r²SCAN+rVV10": 2.36, "HSE06+D3(BJ)": 2.61, "rev-vdW-DF2": 2.25, "RPBE+D3(0)": 2.64}, "top_over_the_well_eV": {"r²SCAN+rVV10": 3.55, "HSE06+D3(BJ)": 3.68, "rev-vdW-DF2": 3.32, "RPBE+D3(0)": 3.59}, "top_over_the_well_within_the_opening_eV": {"r²SCAN+rVV10": 1.11, "HSE06+D3(BJ)": 0.94, "rev-vdW-DF2": 0.99, "RPBE+D3(0)": 0.86}}, "agreement": {"top_over_the_free_gas": "The 4 functionals span 0.31 eV (9% of r²SCAN+rVV10's value), and agree on the sign.", "well_over_the_free_gas": "The 4 functionals span 0.045 eV (57% of r²SCAN+rVV10's value), and agree on the sign."}, "the_gas's_vibrations_per_cm": {"about": "Harmonic, with the sheet held still, and negative where imaginary. Those under about 100 are within the noise.", "free": [2467], "at_the_top": [79, 107, 274, 387, 2207], "along_the_path": -87}, "what_zero_point_energy_would_add_to_the_top_eV": 0.036, "rates": {"about": "Passages a second through one opening, from the gas at 1 bar, by harmonic transition-state theory with no tunnelling: the prefactor times exp(−top/kT). The prefactor has the ideal gas's free energy, and its vibrations and zero-point energy, free and at the top, with the sheet held still and soft or imaginary modes taken as at least 50 cm⁻¹. It counts one saddle, however many alike there are, and assumes that the opening is empty, so it's rough, by a factor of ten or more. A method whose rate would exceed that at which the gas arrives at the channel is left out.", "at_25_C": {"the_gas's_entropy_J_per_mol_K": 192, "log10_of_arrivals_per_s": 8.7, "log10_of_the_prefactor_per_s": 4.8, "log10_of_the_rate_per_s": {"r²SCAN+rVV10": -53.9, "HSE06+D3(BJ)": -55.2, "rev-vdW-DF2": -50.0, "RPBE+D3(0)": -54.4}, "spread_in_decades": 5.2}, "at_400_C": {"the_gas's_entropy_J_per_mol_K": 216, "log10_of_arrivals_per_s": 8.5, "log10_of_the_prefactor_per_s": 5.3, "log10_of_the_rate_per_s": {"r²SCAN+rVV10": -20.7, "HSE06+D3(BJ)": -21.3, "rev-vdW-DF2": -19.0, "RPBE+D3(0)": -20.9}, "spread_in_decades": 2.3}}, "well_before_the_top": {"height_A": 5.95, "tilt_degrees": 82, "own_bonds_A": ["N–N 1.099"], "closest_contacts_A": ["N to Se 3.77", "N to Se 3.84", "N to Se 3.85"], "bader_charge_e": -0.01, "largest_move_of_a_sheet_atom_A": 0.01, "cell_moment_muB": 0, "gap_between_the_cells_levels_at_Γ_eV": {"r²SCAN+rVV10": 2.14, "HSE06+D3(BJ)": 2.51}}, "well_within_the_opening": {"height_A": 0.0, "tilt_degrees": 90, "own_bonds_A": ["N–N 1.118"], "closest_contacts_A": ["N to In 2.65", "N to In 2.66", "N to In 2.68", "N to In 2.68", "N to In 2.68", "N to In 2.68"], "bader_charge_e": -0.43, "widening_A": {"In": 0.25}, "largest_move_of_a_sheet_atom_A": 0.27, "cell_moment_muB": 0, "gap_between_the_cells_levels_at_Γ_eV": {"r²SCAN+rVV10": 1.9, "HSE06+D3(BJ)": 2.26}}, "top_of_the_path": {"height_A": 2.96, "tilt_degrees": 19, "own_bonds_A": ["N–N 1.116"], "closest_contacts_A": ["N to In 2.35"], "bader_charge_e": -0.23, "widening_A": {"In": 0.88}, "largest_move_of_a_sheet_atom_A": 1.72, "sheet_bonds_opened": ["In–Se from 2.65 to over 5 Å"], "cell_moment_muB": 0, "gap_between_the_cells_levels_at_Γ_eV": {"r²SCAN+rVV10": 1.32, "HSE06+D3(BJ)": 1.77}, "energy_of_deforming_the_sheet_alone_eV": 2.58}, "path": {"about": "In r²SCAN+rVV10 on the quicker settings and the coarser mesh, with the smearing's entropy. Here energies count from the first image, in which the gas is already near the sheet, at about -0.07 eV from the free gas. The images include the saddles that were climbed. The others are only roughly relaxed, on springs, and can lie a few per cent over those. Of two humps that mirror each other only one was climbed. ", "images_height_A": [6.01, 5.35, 4.62, 4.05, 3.45, 2.96, 2.09, 1.39, 0.99, 0.59, 0.15, -0.05, -0.21, -0.61, -0.88, -1.32, -1.93, -2.69, -3.39, -4.06, -4.52, -5.28, -6.01], "images_eV": [0.0, 0.1, 0.67, 2.34, 3.16, 3.42, 3.33, 3.14, 2.97, 2.84, 2.43, 2.35, 2.75, 2.84, 3.05, 3.2, 3.35, 3.43, 3.0, 2.29, 0.9, 0.13, 0.0], "images_tilt_degrees": [28, 30, 17, 4, 14, 19, 36, 61, 59, 63, 89, 88, 85, 57, 61, 52, 9, 10, 20, 9, 14, 22, 34], "saddles": [{"height_A": 2.96, "eV": 3.42}]}, "structures": {"about": "Cartesian positions in Å, from r²SCAN+rVV10, of the guest and then of 24 of the sheet's atoms about its way.", "cell": [[16.041, 0.0, 0.0], [-8.021, 13.892, 0.0], [0.0, 0.0, 19.0]], "empty": ["In 0.00 2.32 1.39", "In 0.00 2.31 -1.39", "Se 2.00 1.16 2.68", "Se 2.01 1.16 -2.68", "In 4.01 -4.63 1.39", "In 4.01 -4.63 -1.39", "In 2.01 -1.16 1.39", "In 2.01 -1.16 -1.39", "Se 4.01 -2.32 2.68", "Se 4.01 -2.32 -2.68", "In 4.01 2.32 1.39", "In 4.01 2.31 -1.39", "In 6.02 -1.16 1.39", "In 6.02 -1.16 -1.39", "Se -2.01 1.16 2.68", "Se -2.01 1.16 -2.68", "In 0.00 -4.63 1.39", "In 0.00 -4.63 -1.39", "Se 2.01 -5.79 2.68", "Se 2.01 -5.79 -2.68", "In -2.01 -1.16 1.39", "In -2.01 -1.16 -1.39", "Se 0.00 -2.32 2.68", "Se 0.00 -2.32 -2.68"], "well_before_the_top": ["N -1.39 -0.88 5.87", "N -2.35 -1.39 6.03", "In 0.00 2.32 1.39", "In 0.00 2.31 -1.39", "Se 2.01 1.16 2.69", "Se 2.00 1.16 -2.68", "In 4.01 -4.63 1.39", "In 4.01 -4.63 -1.39", "In 2.01 -1.16 1.39", "In 2.00 -1.16 -1.39", "Se 4.01 -2.31 2.68", "Se 4.01 -2.32 -2.68", "In 4.01 2.32 1.39", "In 4.01 2.31 -1.39", "In 6.02 -1.16 1.39", "In 6.01 -1.16 -1.39", "Se -2.00 1.16 2.68", "Se -2.01 1.16 -2.68", "In 0.00 -4.63 1.39", "In 0.00 -4.63 -1.39", "Se 2.01 -5.79 2.68", "Se 2.00 -5.79 -2.68", "In -2.00 -1.16 1.39", "In -2.01 -1.16 -1.39", "Se 0.00 -2.32 2.68", "Se 0.00 -2.32 -2.68"], "well_within_the_opening": ["N 2.00 -4.26 0.00", "N 2.01 -3.14 0.00", "In 0.03 2.31 1.40", "In 0.03 2.31 -1.40", "Se 2.01 1.30 2.88", "Se 2.00 1.30 -2.87", "In 4.20 -4.78 1.44", "In 4.20 -4.78 -1.44", "In 2.01 -0.89 1.40", "In 2.01 -0.89 -1.40", "Se 3.99 -2.33 2.51", "Se 3.99 -2.33 -2.51", "In 3.98 2.31 1.40", "In 3.97 2.31 -1.40", "In 6.06 -1.13 1.38", "In 6.06 -1.14 -1.38", "Se -1.99 1.17 2.69", "Se -1.99 1.17 -2.69", "In -0.19 -4.78 1.44", "In -0.19 -4.78 -1.44", "Se 2.01 -5.79 2.68", "Se 2.01 -5.79 -2.68", "In -2.05 -1.13 1.38", "In -2.05 -1.14 -1.38", "Se 0.02 -2.33 2.51", "Se 0.02 -2.33 -2.51"], "top_of_the_path": ["N 2.88 -1.79 2.24", "N 3.12 -1.52 3.30", "In -0.10 2.46 1.18", "In -0.05 2.39 -1.60", "Se 1.82 1.28 2.57", "Se 1.99 1.27 -2.90", "In 4.23 -4.60 1.82", "In 4.01 -4.58 -1.00", "In 1.24 -0.71 0.96", "In 1.84 -1.06 -1.71", "Se 5.24 -3.04 3.65", "Se 4.01 -2.31 -2.42", "In 3.97 2.26 1.36", "In 3.96 2.30 -1.42", "In 6.14 -1.38 1.84", "In 5.98 -1.19 -0.99", "Se -2.05 1.19 2.46", "Se -2.08 1.20 -2.82", "In 0.03 -4.57 1.36", "In -0.01 -4.59 -1.42", "Se 1.98 -5.72 2.75", "Se 2.11 -5.71 -2.51", "In -2.16 -1.14 1.18", "In -2.09 -1.15 -1.60", "Se -0.18 -2.22 2.57", "Se -0.10 -2.36 -2.90"]}, "run_times": ["r²SCAN+rVV10 relaxations of the perfect sheet's unit in VASP, at eight lattice constants (4 atoms): 684 s on 32 vCPUs (Intel Xeon).", "r²SCAN+rVV10 relaxation in VASP, with any trials of other spin states, 5 runs (64 to 66 atoms): 241 to 1,398 s each on 32 vCPUs (AMD EPYC, Intel Xeon).", "r²SCAN+rVV10 relaxation in VASP, with any trials of other spin states (2 atoms): 235 s on 8 vCPUs (AMD EPYC).", "a search for resting places and paths, by the learned potential PET-MAD-S 1.6 (66 atoms): 673 s on 8 vCPUs (Intel Xeon).", "r²SCAN+rVV10 relaxation of one image across its path, in VASP, 23 runs (66 atoms): 259 to 1,679 s each on 16 vCPUs (AMD EPYC, Intel Xeon).", "r²SCAN+rVV10 search for a saddle in VASP, with the guest's vibrations and any trials of other spin states there (66 atoms): 1,623 s on 32 vCPUs (AMD EPYC).", "single points in VASP, with any trials of other spin states, by r²SCAN+rVV10, rev-vdW-DF2, RPBE+D3(0), 4 runs (64 to 66 atoms): 2,716 to 3,803 s each on 16 vCPUs (AMD EPYC, Intel Xeon).", "single points in VASP, with any trials of other spin states, by r²SCAN+rVV10, HSE06+D3(BJ), 4 runs (64 to 66 atoms): 1,043 to 1,487 s each on 32 vCPUs (AMD EPYC, Intel Xeon).", "single points in VASP, with any trials of other spin states, by r²SCAN+rVV10 (64 atoms): 453 s on 16 vCPUs (Intel Xeon).", "the guest's vibrations by finite differences, in r²SCAN+rVV10, in VASP (2 atoms): 489 s on 8 vCPUs (AMD EPYC).", "single points in VASP, with any trials of other spin states, by r²SCAN+rVV10, rev-vdW-DF2, RPBE+D3(0) (2 atoms): 345 s on 8 vCPUs (Intel Xeon).", "single points in VASP, with any trials of other spin states, by r²SCAN+rVV10, HSE06+D3(BJ) (2 atoms): 229 s on 8 vCPUs (AMD EPYC).", "single points in VASP, with any trials of other spin states, by r²SCAN+rVV10 (2 atoms): 56 s on 8 vCPUs (AMD EPYC)."]}